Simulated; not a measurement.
{"formula": "SrCd2Sb2", "space_group": "P-3m1", "property": "relaxed structure and ground state", "method": {"name": "vdW-DF-cx", "program": "VASP 6.6.1", "in_general": "The crystal is relaxed with density functional theory in VASP, a plane-wave PAW code, using vdW-DF-cx, a nonlocal van der Waals functional, with spin. DFT starts from a learned potential's guess (PET-MAD or PET-OMat) where that lies near the starting structure, and from the starting structure too where the guess goes far. A few collinear magnetic orders are tried wherever a moment survives, and the relaxation keeps the starting symmetry unless such an order lowers it. All this is at 0 K, for perfectly ordered crystals, without zero-point energy, spin–orbit coupling or a Hubbard U. VASP gives the energies, forces and stresses, and our own optimiser moves the atoms and the cell, with the stress corrected for the finite cutoff."}, "structure": {"cell": {"a": 4.715, "c": 7.728}, "sites": [["Sr", "1a", 0, 0, 0], ["Cd", "2d", "1/3", "2/3", 0.3686], ["Sb", "2d", "1/3", "2/3", 0.7521]], "relaxed_in": "vdW-DF-cx", "starting_structure": "a measured one from the Crystallography Open Database", "before_relaxation": {"space_group": "P-3m1", "cell": {"a": 4.709, "c": 7.822}, "sites": [["Sr", "1a", 0, 0, 0], ["Cd", "2d", "1/3", "2/3", 0.3692], ["Sb", "2d", "1/3", "2/3", 0.7492]]}}, "values": {"volume_Å3_per_atom": 29.76, "density_g_per_cm3": 6.21, "formation_energy_eV_per_atom": -0.505, "band_gap_eV": 0.0, "magnetic_order": "none"}, "measured": ["Measured at an unlisted temperature: a = 4.709 Å and c = 7.822 Å (Zeitschrift für Naturforschung B 33, 382, 1978; COD 7221362). The relaxed volume is 0.9% smaller. In the measured cell, the relaxed fractional coordinates put every atom within 0.03 Å of its measured place."], "notes_on_the_results": {"notes": ["Relaxed SrCd₂Sb₂: space group P-3m1, 5 atoms in the primitive cell, 29.76 Å³ per atom, 6.21 g/cm³", "Neighbours: Sr has 6 Sb at 3.33 Å [octahedron]. Cd has 4 Sb (3 at 2.88 and 1 at 2.96 Å) and 3 Cd at 3.40 Å. Sb has 4 Cd (3 at 2.88 and 1 at 2.96 Å) and 3 Sr at 3.33 Å. The shortest Sr–Cd distance is 3.94 Å.", "Formation energy: −0.505 eV per atom, from fcc Sr (space group Fm-3m), hcp Cd (space group P6_3/mmc) and rhombohedral Sb (space group R-3m).", "Magnetism: no moments. No lower state came from starting with parallel spins.", "Band gap (vdW-DF-cx): none, or under 0.05 eV, as the valence and conduction bands touch or nearly do. The density of states at the Fermi level, averaged over about 0.1 eV, is under 0.02 per eV per atom."]}, "run_times": {"this_calculation": ["VASP, vdW-DF-cx single point, 4 runs (5 atoms): from 25 s (36 k-points, spin-polarised, light settings) to 90 s (375 k-points) on 16 vCPUs (AMD EPYC), summing to 3.5 min.", "The learned potential PET-OMat, finite-difference Hessian to precondition DFT's relaxation, 2 runs (5 atoms): 8 s each on 4 vCPUs (AMD EPYC).", "VASP, vdW-DF-cx relaxation, 2 runs (5 atoms, 3 steps): 1.7 min (75 k-points) and 2.3 min (196 k-points) on 16 vCPUs (Intel Xeon).", "VASP, vdW-DF-cx single point with band energies (5 atoms, 375 k-points, bands at 483 k-points): 5.5 min on 16 vCPUs (AMD EPYC).", "Together these used 3.5 vCPU-hours."]}}